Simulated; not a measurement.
{"formula": "Ti2Zn2Al", "space_group": "Cmmm", "property": "optical response and colour of a metal", "method": {"name": "r²SCAN", "program": "dft", "known_error": "In our tests on 21 metals, its reflectance near 633 nm missed the measured one by 4 percentage points in the median, but by 19 to 28 in copper, TiN and AuAl₂, and in an earlier test by 38 in VN."}, "notes": ["The spectrum is that of independent particles, without local fields or spin–orbit coupling. The free electrons' damping isn't calculated, but taken as 0.1 eV. The transitions between bands are smeared by 0.1 eV, and their lifetimes, which would smooth peaks and dips, are left out.", "A reflectance is a flat surface's at normal incidence, and the colour is that of its mirror reflection in daylight. They and ε are means over polarisations. The film is free-standing and has that mean ε, and the sunlight is AM1.5G. The sphere is far smaller than the wavelength, and a value for a range is a mean over photon energy.", "These are the figures of the magnetic order that is given, and can change much with that order. The plasma energy and colour can be far off if the moments are false.", "The lowest plasmon is taken as the first energy at which ε₁ rises through zero with an ε₂ under 2, or under 5 if that zero is sharp. The strongest peak of energy loss can lie far higher. Over 8 eV ε₁ often grazes zero, so the plasmon can be many eV wide, and another zero could have counted. Its energy hasn't been tested against measurement.", "The remaining notes are on the crystal's structure and ground state.", "r²SCAN can give a metal moments that are too large, or that the real one lacks, and can choose the wrong order."], "caution": "The crystal's structure or ground state is in some doubt; see the notes after the results.", "structure": {"cell": {"a": 4.186, "b": 12.892, "c": 2.859}, "sites": [["Ti", "4i", 0, 0.1058, 0], ["Zn", "4j", 0, 0.2991, 0.5], ["Al", "2c", 0.5, 0, 0.5]], "relaxed_in": "r²SCAN", "starting_structure": "a calculated one from the Alexandria database"}, "values": {"unscreened_plasma_energy_of_free_electrons_eV": 3.39, "least_unscreened_plasma_energy_over_polarisations_eV": 2.62, "polarisation_of_plasmon_and_onset": "along c", "lowest_plasmon_eV": 15.73, "interband_onset_eV": null, "reflectance_percent": {"450 nm": 49, "550 nm": 52, "633 nm": 53, "650 nm": 53}, "permittivity_at_633_nm": {"ε1": 0.11, "ε2": 19}, "interband_ε2": {"0.5 eV": 55, "0.75 eV": 41, "1 eV": 35, "1.25 eV": 31, "1.5 eV": 26, "2 eV": 19, "3 eV": 11, "5 eV": 13}, "colour_CIELAB": {"L*": 77, "a*": -1, "b*": 3, "C*": 3}, "sunlight_absorbed_by_an_opaque_piece_percent": 43, "daylight_through_a_10_nm_film_percent": 25, "width_of_hyperbolic_range_eV": 0.0, "absorption_of_a_small_sphere_in_water_um2_per_um3": {"400 to 700 nm": 17, "700 to 1350 nm": 5.2}, "mean_interband_ε2_from_800_to_2500_nm": 37}, "ground_state": {"method": "r²SCAN", "program": "dft", "energy_above_hull_meV_per_atom": 21, "magnetic_order": "ferromagnetic", "kind_of_order_is_decided_in_this_method": false}, "notes_on_the_results": {"notes": ["The free electrons' plasma energy is 3.39 eV (2.6 along a, 2.8 along b and 4.5 along c). The plasmon is given for light polarised along c, where the crystal conducts best. That polarisation's ε₁ first rises through zero at 1.95 eV, but with an ε₂ of 15 that is too damped to count as a plasmon. The lowest zero that is sharp, or has little loss, is the plasmon at 15.73 eV.", "Up to 8 eV, the mean ε₂ of the transitions between bands has a local peak of 14 at 4.9 eV. For light polarised along c, the ε₂ of the transitions between bands is already over 1 at 0.3 eV, the lowest energy that is looked at, so no onset is given. A clear window, in which it stays under 1 just above the plasmon, is looked for only where the plasmon lies under 5 eV.", "At 633 nm, by axis, ε is 1.1 + 22i along a, −0.90 + 21i along b and 0.12 + 15i along c. Depending on the polarisation, it reflects 54% along a, 55% along b and 49% along c, a contrast of 6 points.", "The absorption of a small sphere of it in water has no strong, clear peak between 0.5 and 5 eV, but rises to 37 μm² per μm³ by 5 eV. The sphere's plasmon needs ε₁ near −3.5 and a small ε₂.", "From 0.33 eV to 1.50 eV, ε₁ is negative for one polarisation and positive for another, and that is the widest of several such stretches. But to count as hyperbolic it has to be larger in size than ε₂ in both, and no such range is 0.05 eV wide. Within that stretch it comes nearest at 0.93 eV, where ε is 13 + 37i along a, 7.0 + 36i along b and −12 + 33i along c.", "The remaining notes are on the crystal's structure and ground state.", "The magnetic order is undecided, since the lowest states are too close to rank with confidence."]}, "run_times": {"this_property": ["r²SCAN single point with independent-particle optics (5 atoms, 1,152 k-points, 62 bands, k·p interpolation between the k-points, spin-polarised): 2.1 min on 4 vCPUs (AMD EPYC)."]}}